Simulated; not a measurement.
{"formula": "Ti3NbAl2C2", "space_group": "P3m1", "property": "plasma frequency and Fermi velocity", "method": {"name": "r²SCAN", "program": "The DFT code and BoltzTraP2 26.3.1", "known_error": "In our tests on 28 metals, its plasma frequencies missed the measured ones by 13% in the median and were mostly too high, most of all in the magnets Fe and FeSn, at 1.7 and 2.6 times the measured."}, "notes": ["BoltzTraP2 interpolated the bands from 181 irreducible k-points. The sums over the Fermi surface are at 300 K, without spin–orbit coupling. The plasma frequency is Drude's, unscreened. All electrons are taken to have one mean free path λ, which isn't calculated. Correlations that make electrons heavier are left out."], "structure": {"cell": {"a": 3.059, "c": 13.828}, "sites": [["Ti", "1a", 0, 0, 0], ["Ti", "1a", 0, 0, 0.3298], ["Ti", "1b", "1/3", "2/3", 0.4962], ["Nb", "1b", "1/3", "2/3", 0.8247], ["Al", "1a", 0, 0, 0.66], ["Al", "1b", "1/3", "2/3", 0.1653], ["C", "1c", "2/3", "1/3", 0.4126], ["C", "1c", "2/3", "1/3", 0.9184]], "relaxed_in": "r²SCAN", "starting_structure": "a calculated one from the Materials Project"}, "values": {"plasma_frequency_eV": 3.12, "rms_fermi_velocity_1e5_m_per_s": 4.03, "resistivity_times_mean_free_path_1e-16_ohm_m2": 22.1, "lowest_plasma_frequency_eV": 1.99, "highest_plasma_frequency_eV": 3.55, "resistivity_times_mean_free_path_along_best_axis_1e-16_ohm_m2": 17.5, "resistivity_times_mean_free_path_along_worst_axis_1e-16_ohm_m2": 47.0}, "ground_state": {"method": "r²SCAN", "program": "dft", "energy_above_hull_meV_per_atom": 7, "magnetic_order": "none"}, "notes_on_the_results": {"notes": ["The plasma frequency is 3.55 eV in the ab plane and 1.99 along c, with a root mean square of 3.12. On their own k-mesh, these sums have 0.32 states per eV and atom at the Fermi level.", "The resistivity times λ is 17.5 × 10⁻¹⁶ Ω m² in the ab plane and 47.0 along c, with a harmonic mean of 22.1."]}, "run_times": {"this_property": ["r²SCAN single point with band energies, 2 runs (8 atoms, 441 k-points): 19 s (bands at 100 k-points) and 26 s (bands at 181 k-points) on 4 vCPUs (AMD EPYC).", "r²SCAN single point with band energies (8 atoms, 441 k-points, bands at 320 k-points): 12 s on 16 vCPUs (AMD EPYC).", "BoltzTraP2, band interpolation and Boltzmann transport, 2 runs (8 atoms, 6 bands): 3 s (181 irreducible k-points) and 4 s (100 irreducible k-points) on 4 vCPUs (AMD EPYC).", "Together these used 6.7 vCPU-minutes."]}}